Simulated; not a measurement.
{"formula": "CePdAs", "space_group": "P6_3/mmc", "property": "phonon-limited electrical resistivity", "method": {"name": "An attempt at harmonic phonons and their coupling to each spin's electrons by linear response in PBEsol, without spin–orbit coupling", "program": "dft", "known_error": "It leaves out magnons and disorder of the spins, and in our tests it gave 0.24 to 0.79 times the measured resistivities of seven magnets that are ordered at 300 K, and Fe's current a polarisation of 21%, against 77% measured in a film (arXiv:2412.20531), but no crystal in those tests has f electrons among its bands."}, "notes": ["It's in PBEsol since we don't run r²SCAN's linear response on magnets.", "The remaining notes are on the crystal's structure and ground state.", "r²SCAN leaves the 4f electron of trivalent Ce at the Fermi level, which can make an insulator a metal. A partly filled 4f shell has several states in r²SCAN, and a calculation can end in one that is up to 0.1 eV per atom above the lowest.", "r²SCAN can give a metal moments that are too large, or that the real one lacks, and can choose the wrong order."], "caution": "The crystal's structure or ground state is in some doubt; see the notes after the results.", "values": {"resistivity_300K_microohm_cm": null}, "structure": {"cell": {"a": 4.382, "c": 7.859}, "sites": [["Ce", "2a", 0, 0, 0], ["Pd", "2c", "1/3", "2/3", 0.25], ["As", "2d", "1/3", "2/3", 0.75]], "relaxed_in": "r²SCAN", "starting_structure": "a calculated one from the Materials Project"}, "ground_state": {"method": "r²SCAN", "program": "dft", "energy_above_hull_meV_per_atom": 0, "magnetic_order": "ferromagnetic", "kind_of_order_is_decided_in_this_method": false}, "notes_on_the_results": {"notes": ["No value is given. In PBEsol it has an imaginary harmonic phonon, of 2.6i meV at Γ. In this magnetic order the crystal may distort, or be held by its atoms' own motion, or the functional may be wrong. A mode this small can also come from too few k-points. In that phonon, As has 56% of the atoms' mean square displacement and Pd 43%. That displacement is 100% along c. Of the mean square motion between As and its nearest neighbours (Pd), nearly all is across the bonds. The run stops at the first phonon past about 2.5i meV, so any that it hadn't reached may be more strongly imaginary. For the linear response, the crystal was first relaxed again in PBEsol, where its volume is 5.7% smaller. The moments within its atoms' spheres are 21% below the ground state's, and its net moment is 0.99 μB per formula unit, against the ground state's 1.01. PBEsol treats the f electrons of Ce as ordinary band electrons, which is wrong where they are nearly localised.", "The remaining notes are on the crystal's structure and ground state.", "Learned potentials relaxed some other structures of this formula and put them higher, and DFT didn't calculate them, so one may still be lower.", "The magnetic order is undecided, since the lowest states are too close to rank with confidence.", "The ground state's bands, in r²SCAN, touch or overlap only slightly, and that functional can close a real gap."]}, "run_times": {"this_property": ["PBEsol single point, 2 runs (6 atoms, spin-polarised): 9 s (81 k-points) and 30 s (1,008 k-points) on 4 vCPUs.", "PBEsol relaxation (6 atoms, 405 k-points, spin-polarised, 5 steps): 13 s on 4 vCPUs (AMD EPYC).", "PBEsol DFPT electron–phonon coupling with its ground state and Boltzmann resistivity, stopped early after an imaginary phonon (6 atoms, 486 k-points, 18-point q-mesh, spin-polarised): 2.0 min on 60 vCPUs (Intel Xeon).", "Together these used 2.0 vCPU-hours."]}}